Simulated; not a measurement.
{"formula": "Ag5Ga2", "space_group": "C2/c", "property": "orbital make-up of the electronic states", "method": {"name": "r²SCAN, with Löwdin's projections of the states", "program": "our DFT code", "known_error": "In our tests on 61 crystals, our DFT code and VASP agreed within 0.05 eV on a centre and 1 point on a share nine times in ten, but another choice of orbitals often changes a share by 10 to 60% of itself, and typically moves a centre by 0.1 eV, or by 0.3 for an early metal's d and 0.7 for a metal's p."}, "notes": ["Our DFT code projects the states on free atoms' orbitals, made orthogonal by Löwdin's method, and our own script averages over energy, so counts and shares are approximate.", "A shell's centre is the mean energy of the middle 80% of its filled states, over all its element's atoms, and its marks are the means around their 10% and 90% points. Its count includes its share of the bonds, so a formally empty shell has one too.", "Energies are from the Fermi level, and states are counted down to −12 eV, or −17 for Ga 4s and Ga 4p. A shell may have gaps between its marks, so its centre is a mean and needn't be a level. Weight in a distant band can pull a mark far out, and the centre too.", "Densities of states are of both spins, and are converged to about 5%, except beside narrow peaks and in dips. Those at the Fermi level are averaged over about 0.1 eV, so beside a steep edge they take in its tail.", "The rest of the states lies in shells that aren't named, such as most elements' outer s, or in no orbital, as between the atoms. Most metals' empty p shells aren't projected on, so their neighbours' counts and shares take in part of that weight."], "structure": {"cell": {"a": 12.774, "b": 5.037, "c": 7.391, "beta": 95.05}, "sites": [["Ag", "4e", 0, 0.1865, 0.25], ["Ag", "8f", 0.137, 0.1704, 0.9597], ["Ag", "8f", 0.2159, 0.3369, 0.3199], ["Ga", "8f", 0.0761, 0.3292, 0.6041]], "relaxed_in": "r²SCAN", "starting_structure": "a calculated one from the Alexandria database"}, "values": {"filled_shells": {"Ag 4d": {"electrons_per_atom": 9.8, "centre_eV": -5.1, "lower_mark_eV": -6.3, "upper_mark_eV": -3.8}, "Ga 4s": {"electrons_per_atom": 1.4, "centre_eV": -6.32, "lower_mark_eV": -9.2, "upper_mark_eV": -1.2}, "Ga 4p": {"electrons_per_atom": 2.5, "centre_eV": -3.51, "lower_mark_eV": -7.2, "upper_mark_eV": -0.5}}, "states_at_the_fermi_level_per_eV_per_atom": 0.26, "mean_states_per_eV_per_atom_in_ranges_from_the_fermi_level": {"−1.5 to 0 eV": 0.29, "−0.3 to 0 eV": 0.27, "0 to 0.3 eV": 0.26, "0 to 1.5 eV": 0.26}, "shares_at_the_fermi_level_percent": {"Ga 4p": 47, "Ag 4d": 14, "Ga 4s": 10, "the rest": 30}, "states_at_the_fermi_level_per_eV_per_atom_of_its_element": {"Ag 4d": 0.051, "Ga 4s": 0.092, "Ga 4p": 0.43}}, "ground_state": {"method": "r²SCAN", "program": "our DFT code", "energy_above_hull_meV_per_atom": 24, "magnetic_order": "none"}, "notes_on_the_results": {"notes": ["Within 1.5 eV of the Fermi level the density of states, per eV and atom and averaged over about 0.1 eV, is highest (0.31) at −0.65 eV. Within 1.5 eV of the Fermi level it is lowest (0.24) at +0.60 eV."]}, "run_times": {"this_property": ["Our DFT code, r²SCAN single point with density of states (14 atoms, 320 k-points, 1,764-point k-mesh for the density of states): 91 s on 16 vCPUs (AMD EPYC)."]}}